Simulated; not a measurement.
{"formula": "Rb2MnSnS4", "space_group": "I-4", "property": "refractive index and optical absorption", "method": {"name": "r²SCAN+rVV10 by independent particles, moved to HSE06's gap, without excitons, local fields, phonons or spin–orbit coupling", "program": "dft", "known_error": "We have no test on magnets, and in our tests on 54 other crystals with direct gaps over 1.2 eV, it missed the refractive index measured below the gap by 3% on average."}, "notes": ["In a magnet one shift for all transitions is crude, and those within an ion's own shell, which colour many such crystals, are missing.", "The onsets share the error of HSE06's gap. In our tests on eight chalcogenides of divalent manganese, HSE06 missed the measured gap by 0.3 eV on average, and was about 1 eV too narrow in the one oxide.", "The remaining notes are on the crystal's structure and ground state.", "Without a U, the gap in r²SCAN+rVV10 of a compound with moments on an open d shell can be several times too narrow.", "r²SCAN+rVV10 can choose the wrong magnetic order, or give one to a crystal that really has none."], "values": {"refractive_index_at_long_wavelengths": 2.1, "electronic_permittivity": 4.42, "refractive_index_at_589_nm": 2.22, "refractive_index_at_589_nm_by_polarisation": {"across c": 2.27, "along c": 2.12}, "birefringence_at_long_wavelengths": 0.144, "birefringence_at_589_nm": 0.155, "abbe_number": 9.8, "onset_of_direct_absorption_at_1_per_μm_eV": 2.83, "onset_above_band_gap_eV": 0.0, "onset_of_direct_absorption_at_10_per_μm_eV": 3.0, "direct_absorption_at_589_nm_per_μm": 0, "efficiency_of_an_ideal_solar_cell_0.5_μm_thick_by_direct_absorption_percent": 6.6}, "structure": {"cell": {"a": 7.343, "c": 8.434}, "sites": [["Rb", "2a", 0, 0, 0], ["Rb", "2c", 0, 0.5, 0.25], ["Mn", "2b", 0, 0, 0.5], ["Sn", "2d", 0, 0.5, 0.75], ["S", "8g", 0.1534, 0.2602, 0.6086]], "relaxed_in": "r²SCAN+rVV10", "starting_structure": "a calculated one from the Alexandria database"}, "ground_state": {"method": "r²SCAN+rVV10", "program": "dft", "energy_above_hull_meV_per_atom": 21, "magnetic_order": "antiferromagnetic"}, "notes_on_the_results": {"notes": ["Every transition is moved up by 0.96 eV, which makes the least direct gap 2.83 eV, as in HSE06. That is also its band gap.", "The transition across r²SCAN+rVV10's least direct gap is weak: its Kane energy 2|p|²/m is 0.27 eV, as a mean over polarisations (0.00 across c and 0.81 along c). The first transition at that point whose mean Kane energy is 1 eV or more lies 1.85 eV higher.", "The polarisations' onsets lie close together: their spread, from where one reaches 1 per μm to where all do, is 0.06 eV.", "Up to 10 eV, the mean ε₂, smoothed by 0.1 eV, has peaks of 1.3 at 3.0 eV, 4.7 at 5.5 eV, 5.7 at 7.5 eV and 5.1 at 8.7 eV.", "Sunlight (AM1.5G) offers 2.9 mA/cm² above the band gap of 2.83 eV, of which a film 500 nm thick on a mirror, with no reflection at its front, absorbs 2.9. With only the radiative loss of a perfect absorber with that gap, a film's efficiency would be 6.6%."]}, "run_times": {"this_property": ["HSE06 single point with band energies (16 atoms, 3×3×3 k-mesh, bands at 7 k-points, spin-polarised): 56 s on 16 vCPUs (Intel Xeon).", "r²SCAN+rVV10 single point with independent-particle optics (16 atoms, 96 k-points, 48-point k-mesh for the optics, 162 bands, k·p interpolation between the k-points, spin-polarised): 42 s on 16 vCPUs (Intel Xeon).", "r²SCAN+rVV10 single point with independent-particle optics (16 atoms, 96 k-points, 1 k-point for the optics, 40 empty bands, spin-polarised): 44 s on 16 vCPUs (Intel Xeon).", "Together these used 38 vCPU-minutes."]}}